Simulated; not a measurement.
{"series": "the passivants of one As vacancy (at As100, a vacancy of As) in a stack of In₀.₅Ga₀.₅As on InP(001), by the passivant", "what_changes": "the passivant", "about": "These values are gathered from the members' own records, and the series may have further members that aren't given here. A pair of members is compared in the methods that have both. The methods disagree on it if two put it in opposite orders, each by more than any stated margin, and it's otherwise too close to tell if one is within that margin. Signs are counted likewise. A percentage is null where the mean size is within the margin. Agreement between methods doesn't show that they're right.", "quantities": [{"quantity": "the binding energy against the free atoms or radicals, in eV, with the Fermi level at mid-gap in In₀.₅Ga₀.₅As", "methods_and_checks": ["Plane-wave PAW DFT, with waves that fade out about a cutoff of 510 eV and end at 561, the one k-point (¼, ¼, ¼) and 0.01 eV of Gaussian smearing. The meta-GGA r²SCAN and the screened hybrid HSE06 each relaxed all the atoms, at a fixed lattice. The learned potential PET-MAD proposed the forms. Each defect is in its lowest held charge, and a group such as OH is whole unless a note says otherwise. A layer's band edges are calculated apart, in the same functional on a k-mesh, and lined up by the potential at its inner atoms. They are the bulk material's, and lack a thin layer's confinement, though a monolayer's are those of the lone sheet. A crystal's have r²SCAN's shift from spin–orbit coupling, which nothing else has, and a glass's lie in the tails of its bands. Against 10 measured activation energies of H₂'s reaction with dangling bonds and of the H's loss, with zero-point terms, HSE06 was 0.35 eV off on average (16% of their size). That missed our marks, but beat predicting no change between like cases. The others' mean misses were: HISS 0.36 eV (17%), r²SCAN 0.39 eV (18%). At the Si and Ge of a channel, its barriers counted from H₂ in the gas were on average 0.33 eV too low (21%), and its energies to free an H atom 0.48 eV too high (18%). Some of the measured barriers count from H₂ dissolved in the oxide, which could move that first error by 0.1 eV (6%) either way. Those are all in Si, SiGe, SiC or SiO₂, and no other material's, passivant's or step's energy was checked. r²SCAN's anharmonic X–H stretches were on average 2.6% from 12 measured ones, some of them on free surfaces. That failed our check, as it did no better between like cases than predicting no change. Against 10 measured levels of dangling bonds at Si and SiC under SiO₂, HSE06 was 0.58 eV off on average (28% of the gap). That failed our check, as it did no better between like cases than predicting no change. On Si its +1/0 levels were on average 0.31 eV too low (28%), and its 0/−1 levels 0.13 eV too high (12%). On SiC those of a C adatom over a second-layer C, which may not be the measured centre, were 2.01 eV too high (62%). Against 46 measured levels of main-group defects in bulk crystals, placed in the middle of such stacks' channels, HSE06 gave a value for 43, and was 0.13 eV off on average (7% of the gap). That missed our marks, but beat predicting no change between like cases. Against 24 measured levels of transition metals placed likewise, HSE06 was 0.18 eV off on average (13% of the gap). That passed our check. Against 7 measured valence offsets of heterojunctions, HSE06 was 0.12 eV off on average (23% of their size). That missed our marks, but beat predicting no change between like cases. HSE06's isotropic hyperfine couplings were a median of 22% from 9 measured ones. That missed our marks, but beat predicting no change between like cases. For In₀.₅Ga₀.₅As on InP(001), the HSE06 barrier for holes from In₀.₅Ga₀.₅As into InP, as a mean over its interfaces, is 0.11 eV (33%) over the median of 3 laboratories' measurements. "], "members": [{"member": "F", "note": "At mid-gap HSE06 has the charge +1 when bare, and 0 with the passivant.", "HSE06": 4.74, "HISS": 4.88, "r²SCAN": 5.05}, {"member": "H", "note": "At mid-gap HSE06 has the charge +1 when bare, and 0 with the passivant. With the passivant: In charge 0 the atoms ended in different forms in HSE06 and r²SCAN, so part of their difference is one of structure.", "HSE06": 2.37, "HISS": 2.47, "r²SCAN": 2.51}], "agreement": {"margin": 0.05, "all methods": {"on_each_member's_sign": {"agree": 2, "disagree": 0}, "on_each_pair's_order": {"agree": 1, "disagree": 0}}, "HISS against HSE06": {"on_each_member's_sign": {"agree": 2, "disagree": 0}, "on_each_pair's_order": {"agree": 1, "disagree": 0}, "mean_difference": 0.12, "mean_absolute_difference_as_percent_of_the_mean_size": 3.4, "mean_absolute_difference_in_changes_between_members_as_percent_of_their_mean_size": 1.7}, "r²SCAN against HSE06": {"on_each_member's_sign": {"agree": 2, "disagree": 0}, "on_each_pair's_order": {"agree": 1, "disagree": 0}, "mean_difference": 0.225, "mean_absolute_difference_as_percent_of_the_mean_size": 6.3, "mean_absolute_difference_in_changes_between_members_as_percent_of_their_mean_size": 7.2}}}, {"quantity": "the energy that passivation takes up, in eV, with atoms exchanged with their elements and the Fermi level at mid-gap in In₀.₅Ga₀.₅As", "methods_and_checks": ["Plane-wave PAW DFT, with waves that fade out about a cutoff of 510 eV and end at 561, the one k-point (¼, ¼, ¼) and 0.01 eV of Gaussian smearing. The meta-GGA r²SCAN and the screened hybrid HSE06 each relaxed all the atoms, at a fixed lattice. The learned potential PET-MAD proposed the forms. Each defect is in its lowest held charge, and a group such as OH is whole unless a note says otherwise. A layer's band edges are calculated apart, in the same functional on a k-mesh, and lined up by the potential at its inner atoms. They are the bulk material's, and lack a thin layer's confinement, though a monolayer's are those of the lone sheet. A crystal's have r²SCAN's shift from spin–orbit coupling, which nothing else has, and a glass's lie in the tails of its bands. Against 10 measured activation energies of H₂'s reaction with dangling bonds and of the H's loss, with zero-point terms, HSE06 was 0.35 eV off on average (16% of their size). That missed our marks, but beat predicting no change between like cases. The others' mean misses were: HISS 0.36 eV (17%), r²SCAN 0.39 eV (18%). At the Si and Ge of a channel, its barriers counted from H₂ in the gas were on average 0.33 eV too low (21%), and its energies to free an H atom 0.48 eV too high (18%). Some of the measured barriers count from H₂ dissolved in the oxide, which could move that first error by 0.1 eV (6%) either way. Those are all in Si, SiGe, SiC or SiO₂, and no other material's, passivant's or step's energy was checked. r²SCAN's anharmonic X–H stretches were on average 2.6% from 12 measured ones, some of them on free surfaces. That failed our check, as it did no better between like cases than predicting no change. Against 10 measured levels of dangling bonds at Si and SiC under SiO₂, HSE06 was 0.58 eV off on average (28% of the gap). That failed our check, as it did no better between like cases than predicting no change. On Si its +1/0 levels were on average 0.31 eV too low (28%), and its 0/−1 levels 0.13 eV too high (12%). On SiC those of a C adatom over a second-layer C, which may not be the measured centre, were 2.01 eV too high (62%). Against 46 measured levels of main-group defects in bulk crystals, placed in the middle of such stacks' channels, HSE06 gave a value for 43, and was 0.13 eV off on average (7% of the gap). That missed our marks, but beat predicting no change between like cases. Against 24 measured levels of transition metals placed likewise, HSE06 was 0.18 eV off on average (13% of the gap). That passed our check. Against 7 measured valence offsets of heterojunctions, HSE06 was 0.12 eV off on average (23% of their size). That missed our marks, but beat predicting no change between like cases. HSE06's isotropic hyperfine couplings were a median of 22% from 9 measured ones. That missed our marks, but beat predicting no change between like cases. For In₀.₅Ga₀.₅As on InP(001), the HSE06 barrier for holes from In₀.₅Ga₀.₅As into InP, as a mean over its interfaces, is 0.11 eV (33%) over the median of 3 laboratories' measurements. "], "members": [{"member": "F", "note": "At mid-gap HSE06 has the charge +1 when bare, and 0 with the passivant.", "HSE06": -3.96, "HISS": -4.23, "r²SCAN": -4.19}, {"member": "H", "note": "At mid-gap HSE06 has the charge +1 when bare, and 0 with the passivant. With the passivant: In charge 0 the atoms ended in different forms in HSE06 and r²SCAN, so part of their difference is one of structure.", "HSE06": -0.11, "HISS": -0.21, "r²SCAN": -0.18}], "agreement": {"margin": 0.05, "all methods": {"on_each_member's_sign": {"agree": 2, "disagree": 0}, "on_each_pair's_order": {"agree": 1, "disagree": 0}}, "HISS against HSE06": {"on_each_member's_sign": {"agree": 2, "disagree": 0}, "on_each_pair's_order": {"agree": 1, "disagree": 0}, "mean_difference": -0.185, "mean_absolute_difference_as_percent_of_the_mean_size": 9.1, "mean_absolute_difference_in_changes_between_members_as_percent_of_their_mean_size": 4.4}, "r²SCAN against HSE06": {"on_each_member's_sign": {"agree": 2, "disagree": 0}, "on_each_pair's_order": {"agree": 1, "disagree": 0}, "mean_difference": -0.15, "mean_absolute_difference_as_percent_of_the_mean_size": 7.4, "mean_absolute_difference_in_changes_between_members_as_percent_of_their_mean_size": 4.2}}}, {"quantity": "the level +2/+1 with the passivant, in eV over the valence edge of In₀.₅Ga₀.₅As", "methods_and_checks": ["Plane-wave PAW DFT, with waves that fade out about a cutoff of 510 eV and end at 561, the one k-point (¼, ¼, ¼) and 0.01 eV of Gaussian smearing. The meta-GGA r²SCAN and the screened hybrid HSE06 each relaxed all the atoms, at a fixed lattice. The learned potential PET-MAD proposed the forms. Each defect is in its lowest held charge, and a group such as OH is whole unless a note says otherwise. A layer's band edges are calculated apart, in the same functional on a k-mesh, and lined up by the potential at its inner atoms. They are the bulk material's, and lack a thin layer's confinement, though a monolayer's are those of the lone sheet. A crystal's have r²SCAN's shift from spin–orbit coupling, which nothing else has, and a glass's lie in the tails of its bands. Against 10 measured activation energies of H₂'s reaction with dangling bonds and of the H's loss, with zero-point terms, HSE06 was 0.35 eV off on average (16% of their size). That missed our marks, but beat predicting no change between like cases. The others' mean misses were: HISS 0.36 eV (17%), r²SCAN 0.39 eV (18%). At the Si and Ge of a channel, its barriers counted from H₂ in the gas were on average 0.33 eV too low (21%), and its energies to free an H atom 0.48 eV too high (18%). Some of the measured barriers count from H₂ dissolved in the oxide, which could move that first error by 0.1 eV (6%) either way. Those are all in Si, SiGe, SiC or SiO₂, and no other material's, passivant's or step's energy was checked. r²SCAN's anharmonic X–H stretches were on average 2.6% from 12 measured ones, some of them on free surfaces. That failed our check, as it did no better between like cases than predicting no change. Against 10 measured levels of dangling bonds at Si and SiC under SiO₂, HSE06 was 0.58 eV off on average (28% of the gap). That failed our check, as it did no better between like cases than predicting no change. On Si its +1/0 levels were on average 0.31 eV too low (28%), and its 0/−1 levels 0.13 eV too high (12%). On SiC those of a C adatom over a second-layer C, which may not be the measured centre, were 2.01 eV too high (62%). Against 46 measured levels of main-group defects in bulk crystals, placed in the middle of such stacks' channels, HSE06 gave a value for 43, and was 0.13 eV off on average (7% of the gap). That missed our marks, but beat predicting no change between like cases. Against 24 measured levels of transition metals placed likewise, HSE06 was 0.18 eV off on average (13% of the gap). That passed our check. Against 7 measured valence offsets of heterojunctions, HSE06 was 0.12 eV off on average (23% of their size). That missed our marks, but beat predicting no change between like cases. HSE06's isotropic hyperfine couplings were a median of 22% from 9 measured ones. That missed our marks, but beat predicting no change between like cases. For In₀.₅Ga₀.₅As on InP(001), the HSE06 barrier for holes from In₀.₅Ga₀.₅As into InP, as a mean over its interfaces, is 0.11 eV (33%) over the median of 3 laboratories' measurements. "], "members": [{"member": "F", "note": "In HSE06 these two charges are never the lowest together.", "HSE06": 0.56, "HISS": 0.79, "TASK": 0.49, "r²SCAN": 0.28}, {"member": "H", "note": "In HSE06 these two charges are never the lowest together. With the passivant: In charge 0 the atoms ended in different forms in HSE06 and r²SCAN, so part of their difference is one of structure.", "HSE06": 0.48, "HISS": 0.64, "TASK": 0.28, "r²SCAN": 0.23}], "agreement": {"margin": 0.05, "HISS against HSE06": {"on_each_member's_sign": {"agree": 2, "disagree": 0}, "on_each_pair's_order": {"agree": 1, "disagree": 0}, "mean_difference": 0.195, "mean_absolute_difference_as_percent_of_the_mean_size": 37.5, "mean_absolute_difference_in_changes_between_members_as_percent_of_their_mean_size": 87.5}, "TASK against HSE06": {"on_each_member's_sign": {"agree": 2, "disagree": 0}, "on_each_pair's_order": {"agree": 1, "disagree": 0}, "mean_difference": -0.135, "mean_absolute_difference_as_percent_of_the_mean_size": 26.0, "mean_absolute_difference_in_changes_between_members_as_percent_of_their_mean_size": 162.5}, "r²SCAN against HSE06": {"on_each_member's_sign": {"agree": 2, "disagree": 0}, "on_each_pair's_order": {"agree": 0, "disagree": 0, "too_close_to_tell": 1}, "mean_difference": -0.265, "mean_absolute_difference_as_percent_of_the_mean_size": 51.0, "mean_absolute_difference_in_changes_between_members_as_percent_of_their_mean_size": 37.5}}}, {"quantity": "the level +2/0 with the passivant, in eV over the valence edge of In₀.₅Ga₀.₅As", "methods_and_checks": ["Plane-wave PAW DFT, with waves that fade out about a cutoff of 510 eV and end at 561, the one k-point (¼, ¼, ¼) and 0.01 eV of Gaussian smearing. The meta-GGA r²SCAN and the screened hybrid HSE06 each relaxed all the atoms, at a fixed lattice. The learned potential PET-MAD proposed the forms. Each defect is in its lowest held charge, and a group such as OH is whole unless a note says otherwise. A layer's band edges are calculated apart, in the same functional on a k-mesh, and lined up by the potential at its inner atoms. They are the bulk material's, and lack a thin layer's confinement, though a monolayer's are those of the lone sheet. A crystal's have r²SCAN's shift from spin–orbit coupling, which nothing else has, and a glass's lie in the tails of its bands. Against 10 measured activation energies of H₂'s reaction with dangling bonds and of the H's loss, with zero-point terms, HSE06 was 0.35 eV off on average (16% of their size). That missed our marks, but beat predicting no change between like cases. The others' mean misses were: HISS 0.36 eV (17%), r²SCAN 0.39 eV (18%). At the Si and Ge of a channel, its barriers counted from H₂ in the gas were on average 0.33 eV too low (21%), and its energies to free an H atom 0.48 eV too high (18%). Some of the measured barriers count from H₂ dissolved in the oxide, which could move that first error by 0.1 eV (6%) either way. Those are all in Si, SiGe, SiC or SiO₂, and no other material's, passivant's or step's energy was checked. r²SCAN's anharmonic X–H stretches were on average 2.6% from 12 measured ones, some of them on free surfaces. That failed our check, as it did no better between like cases than predicting no change. Against 10 measured levels of dangling bonds at Si and SiC under SiO₂, HSE06 was 0.58 eV off on average (28% of the gap). That failed our check, as it did no better between like cases than predicting no change. On Si its +1/0 levels were on average 0.31 eV too low (28%), and its 0/−1 levels 0.13 eV too high (12%). On SiC those of a C adatom over a second-layer C, which may not be the measured centre, were 2.01 eV too high (62%). Against 46 measured levels of main-group defects in bulk crystals, placed in the middle of such stacks' channels, HSE06 gave a value for 43, and was 0.13 eV off on average (7% of the gap). That missed our marks, but beat predicting no change between like cases. Against 24 measured levels of transition metals placed likewise, HSE06 was 0.18 eV off on average (13% of the gap). That passed our check. Against 7 measured valence offsets of heterojunctions, HSE06 was 0.12 eV off on average (23% of their size). That missed our marks, but beat predicting no change between like cases. HSE06's isotropic hyperfine couplings were a median of 22% from 9 measured ones. That missed our marks, but beat predicting no change between like cases. For In₀.₅Ga₀.₅As on InP(001), the HSE06 barrier for holes from In₀.₅Ga₀.₅As into InP, as a mean over its interfaces, is 0.11 eV (33%) over the median of 3 laboratories' measurements. "], "members": [{"member": "F", "HSE06": 0.21, "HISS": 0.42, "TASK": 0.12, "r²SCAN": -0.04}, {"member": "H", "note": "With the passivant: In charge 0 the atoms ended in different forms in HSE06 and r²SCAN, so part of their difference is one of structure.", "HSE06": 0.16, "HISS": 0.34, "TASK": -0.01, "r²SCAN": -0.07}], "agreement": {"margin": 0.05, "HISS against HSE06": {"on_each_member's_sign": {"agree": 2, "disagree": 0}, "on_each_pair's_order": {"agree": 0, "disagree": 0, "too_close_to_tell": 1}, "mean_difference": 0.195, "mean_absolute_difference_as_percent_of_the_mean_size": 105.4, "mean_absolute_difference_in_changes_between_members_as_percent_of_their_mean_size": null}, "TASK against HSE06": {"on_each_member's_sign": {"agree": 1, "disagree": 0, "too_close_to_tell": 1}, "on_each_pair's_order": {"agree": 0, "disagree": 0, "too_close_to_tell": 1}, "mean_difference": -0.13, "mean_absolute_difference_as_percent_of_the_mean_size": 70.3, "mean_absolute_difference_in_changes_between_members_as_percent_of_their_mean_size": null}, "r²SCAN against HSE06": {"on_each_member's_sign": {"agree": 0, "disagree": 1, "too_close_to_tell": 1}, "on_each_pair's_order": {"agree": 0, "disagree": 0, "too_close_to_tell": 1}, "mean_difference": -0.24, "mean_absolute_difference_as_percent_of_the_mean_size": 129.7, "mean_absolute_difference_in_changes_between_members_as_percent_of_their_mean_size": null}}}, {"quantity": "the level +1/0 with the passivant, in eV over the valence edge of In₀.₅Ga₀.₅As", "methods_and_checks": ["Plane-wave PAW DFT, with waves that fade out about a cutoff of 510 eV and end at 561, the one k-point (¼, ¼, ¼) and 0.01 eV of Gaussian smearing. The meta-GGA r²SCAN and the screened hybrid HSE06 each relaxed all the atoms, at a fixed lattice. The learned potential PET-MAD proposed the forms. Each defect is in its lowest held charge, and a group such as OH is whole unless a note says otherwise. A layer's band edges are calculated apart, in the same functional on a k-mesh, and lined up by the potential at its inner atoms. They are the bulk material's, and lack a thin layer's confinement, though a monolayer's are those of the lone sheet. A crystal's have r²SCAN's shift from spin–orbit coupling, which nothing else has, and a glass's lie in the tails of its bands. Against 10 measured activation energies of H₂'s reaction with dangling bonds and of the H's loss, with zero-point terms, HSE06 was 0.35 eV off on average (16% of their size). That missed our marks, but beat predicting no change between like cases. The others' mean misses were: HISS 0.36 eV (17%), r²SCAN 0.39 eV (18%). At the Si and Ge of a channel, its barriers counted from H₂ in the gas were on average 0.33 eV too low (21%), and its energies to free an H atom 0.48 eV too high (18%). Some of the measured barriers count from H₂ dissolved in the oxide, which could move that first error by 0.1 eV (6%) either way. Those are all in Si, SiGe, SiC or SiO₂, and no other material's, passivant's or step's energy was checked. r²SCAN's anharmonic X–H stretches were on average 2.6% from 12 measured ones, some of them on free surfaces. That failed our check, as it did no better between like cases than predicting no change. Against 10 measured levels of dangling bonds at Si and SiC under SiO₂, HSE06 was 0.58 eV off on average (28% of the gap). That failed our check, as it did no better between like cases than predicting no change. On Si its +1/0 levels were on average 0.31 eV too low (28%), and its 0/−1 levels 0.13 eV too high (12%). On SiC those of a C adatom over a second-layer C, which may not be the measured centre, were 2.01 eV too high (62%). Against 46 measured levels of main-group defects in bulk crystals, placed in the middle of such stacks' channels, HSE06 gave a value for 43, and was 0.13 eV off on average (7% of the gap). That missed our marks, but beat predicting no change between like cases. Against 24 measured levels of transition metals placed likewise, HSE06 was 0.18 eV off on average (13% of the gap). That passed our check. Against 7 measured valence offsets of heterojunctions, HSE06 was 0.12 eV off on average (23% of their size). That missed our marks, but beat predicting no change between like cases. HSE06's isotropic hyperfine couplings were a median of 22% from 9 measured ones. That missed our marks, but beat predicting no change between like cases. For In₀.₅Ga₀.₅As on InP(001), the HSE06 barrier for holes from In₀.₅Ga₀.₅As into InP, as a mean over its interfaces, is 0.11 eV (33%) over the median of 3 laboratories' measurements. "], "members": [{"member": "F", "note": "In HSE06 these two charges are never the lowest together.", "HSE06": -0.14, "HISS": 0.05, "TASK": -0.24, "r²SCAN": -0.36}, {"member": "H", "note": "In HSE06 these two charges are never the lowest together. With the passivant: In charge 0 the atoms ended in different forms in HSE06 and r²SCAN, so part of their difference is one of structure.", "HSE06": -0.15, "HISS": 0.04, "TASK": -0.3, "r²SCAN": -0.37}], "agreement": {"margin": 0.05, "HISS against HSE06": {"on_each_member's_sign": {"agree": 0, "disagree": 0, "too_close_to_tell": 2}, "on_each_pair's_order": {"agree": 0, "disagree": 0, "too_close_to_tell": 1}, "mean_difference": 0.19, "mean_absolute_difference_as_percent_of_the_mean_size": 131.0, "mean_absolute_difference_in_changes_between_members_as_percent_of_their_mean_size": null}, "TASK against HSE06": {"on_each_member's_sign": {"agree": 2, "disagree": 0}, "on_each_pair's_order": {"agree": 0, "disagree": 0, "too_close_to_tell": 1}, "mean_difference": -0.125, "mean_absolute_difference_as_percent_of_the_mean_size": 86.2, "mean_absolute_difference_in_changes_between_members_as_percent_of_their_mean_size": null}, "r²SCAN against HSE06": {"on_each_member's_sign": {"agree": 2, "disagree": 0}, "on_each_pair's_order": {"agree": 0, "disagree": 0, "too_close_to_tell": 1}, "mean_difference": -0.22, "mean_absolute_difference_as_percent_of_the_mean_size": 151.7, "mean_absolute_difference_in_changes_between_members_as_percent_of_their_mean_size": null}}}]}